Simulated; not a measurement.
{"formula": "Ag2IrO5", "space_group": "C2/c", "property": "orbital make-up of the electronic states", "method": {"name": "r²SCAN, with Löwdin's projections of the states", "program": "our DFT code", "known_error": "In our tests on 61 crystals, our DFT code and VASP agreed within 0.05 eV on a centre and 1 point on a share nine times in ten, but another choice of orbitals often changes a share by 10 to 60% of itself, and typically moves a centre by 0.1 eV, or by 0.3 for an early metal's d and 0.7 for a metal's p."}, "notes": ["Our DFT code projects the states on free atoms' orbitals, made orthogonal by Löwdin's method, and our own script averages over energy, so counts and shares are approximate.", "A shell's centre is the mean energy of the middle 80% of its filled states, over all its element's atoms, and its marks are the means around their 10% and 90% points. Its count includes its share of the bonds, so a formally empty shell has one too.", "What a shell has below the lowest energy that is counted, as in the 2s bands of N, O and F, is left out, so its count can be short.", "Energies are from the Fermi level, and states are counted down to −12 eV. A shell may have gaps between its marks, so its centre is a mean and needn't be a level. Weight in a distant band can pull a mark far out, and the centre too.", "Densities of states are of both spins, and are converged to about 5%, except beside narrow peaks and in dips. Those at the Fermi level are averaged over about 0.1 eV, so beside a steep edge they take in its tail.", "The rest of the states lies in shells that aren't named, such as most elements' outer s, or in no orbital, as between the atoms. Most metals' empty p shells aren't projected on, so their neighbours' counts and shares take in part of that weight.", "These states are calculated without spin–orbit coupling, which would split Ir 5d."], "caution": "The crystal's structure or ground state is in some doubt; see the notes after the results.", "values": {"filled_shells": {"Ag 4d": {"electrons_per_atom": 9.5, "centre_eV": -3.18, "lower_mark_eV": -5.2, "upper_mark_eV": -1.4}, "Ir 5d": {"electrons_per_atom": 6.1, "centre_eV": -5.21, "lower_mark_eV": -7.7, "upper_mark_eV": -0.8}, "O 2p": {"electrons_per_atom": 4.8, "centre_eV": -3.79, "lower_mark_eV": -7.1, "upper_mark_eV": -0.9}}, "states_at_the_fermi_level_per_eV_per_atom": 0.41, "mean_states_per_eV_per_atom_in_ranges_from_the_fermi_level": {"−1.5 to 0 eV": 0.66, "−0.3 to 0 eV": 0.31, "0 to 0.3 eV": 0.53, "0 to 1.5 eV": 0.42}, "shares_at_the_fermi_level_percent": {"O 2p": 50, "Ir 5d": 30, "Ag 4d": 15, "the rest": 5}, "states_at_the_fermi_level_per_eV_per_atom_of_its_element": {"Ag 4d": 0.24, "Ir 5d": 0.97, "O 2p": 0.32}}, "structure": {"cell": {"a": 10.816, "b": 5.222, "c": 7.288, "beta": 109.47}, "sites": [["Ag", "8f", 0.1473, 0.4922, 0.317], ["Ir", "4a", 0, 0, 0], ["O", "4e", 0, 0.1002, 0.25], ["O", "8f", 0.1243, 0.27, 0.04], ["O", "8f", 0.1405, 0.2345, 0.5901]], "relaxed_in": "r²SCAN", "starting_structure": "a calculated one from the Alexandria database"}, "ground_state": {"method": "r²SCAN", "program": "our DFT code", "energy_above_hull_meV_per_atom": 69, "magnetic_order": "none"}, "notes_on_the_results": {"notes": ["Within 1.5 eV of the Fermi level the density of states, per eV and atom and averaged over about 0.1 eV, is highest (0.87) at −1.20 eV. Within 1.5 eV of the Fermi level it is lowest (0.000) at the upper end of that range.", "The remaining notes are on the crystal's structure and ground state.", "By the formula's charges, there are holes on its Ag or its anions, which r²SCAN may spread too far. So the real crystal may have moments or a gap, as most other salts with such holes do in our calculations."]}, "run_times": {"this_property": ["Our DFT code, r²SCAN single point with density of states (16 atoms, 320 k-points, 1,960-point k-mesh for the density of states): 42 s on 16 vCPUs (AMD EPYC)."]}}